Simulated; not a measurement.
{"material": "amorphous As₁₅Te₈₅", "family": "infrared chalcogenide glasses", "design": {"base": "Te", "second": "As", "second_percent": 15, "third": null, "third_percent": 0, "fourth": null, "fourth_percent": 0}, "nominal_atomic_percent": {"As": 15.0, "Te": 85.0}, "method": "One cell of this glass. A learned potential (a NEP) made a melt of about 100 atoms at 1400 K. The DFT code then cooled it on r²SCAN+rVV10's own forces, from 1200 to 300 K at 14 K/ps under 0.3 GPa, at Γ, with large-core PAW datasets, a cutoff of 300 eV, a smearing of 0.15 eV, steps of 12 fs and a loose convergence of the electrons. It then relaxed the atoms and the volume at 0 K, with its usual datasets. One cell's values scatter about the glass's. The load was chosen to bring six trial glasses near their measured densities when a learned potential cooled them. So fast a quench leaves more disorder than a real glass has, and the composition may really crystallise or unmix. The DFT code calculated the cells in r²SCAN+rVV10 at Γ, without spin. A cell counts as relaxed if no force is over 0.15 eV/Å. A learned potential proposes how the ions follow a strain or a field, and directions in which it slides are pinned. That can leave one cell's modulus a fifth too high. The moduli are Voigt's averages, an upper bound. Neighbours are counted within 0.4 Å of the sum of their covalent radii but not across four-membered rings, and their means are over the atoms. The mean bond length averages each kind of bond's median. The formation energy is from the elements' crystals, in the same build and at the same cutoff but on their own k-meshes, with no correction. The electrons' responses are plain r²SCAN's. ε∞ and the Born charges are by perturbation theory, on a shifted 2×2×2 mesh. The spectrum is the DFT code's, of independent electrons on a 2×2×2 mesh, with the empty bands raised by HSE06's shift. Tauc's line is fitted where α is 100,000 to 400,000 per cm. The index is at 1550 nm, from that spectrum alone. The index leaves out the defects' absorption, below the Tauc gap or under 0.25 eV in r²SCAN. From that cut up to the foot of the range of Tauc's fit, or to 0.2 eV above the cut if that is higher, ε₂ is capped by a curve of Tauc's form, (1 − cut/E)², which is scaled to meet the spectrum there, so that ε₂ falls to zero with no step. That shape is a choice. The cut, and the share of ε₂ that the cap keeps, are the whole glass's. A nearly gapless cell's index can be a fifth from the others'. In plain r²SCAN this cell's gap is 0.38 eV at Γ, but 0.08 eV on the spectrum's mesh, so a gap at Γ overstates its band gap.", "check_against_measurements": "None of these values has been checked against measurements.", "atoms_in_the_cell": {"As": 16, "Te": 88}, "density_g_per_cm3": 5.457, "youngs_modulus_gpa": null, "mean_coordination": 2.25, "mean_bond_length_angstrom": 2.751, "formation_energy_ev_per_atom": 0.121, "refractive_index": 4.53, "tauc_gap_ev": 0.715, "bulk_modulus_gpa": null, "shear_modulus_gpa": null, "hse06_gap_between_levels_at_gamma_ev": 0.567, "failures": ["It gave no response to a field. Its gap in r²SCAN is under 0.25 eV, at Γ or on a 2×2×2 mesh, which is too narrow for a response to a field."], "structure_relaxed_by_dft": {"cubic_cell_side_angstrom": 15.579, "positions_angstrom": {"As": [[7.922, 8.148, 13.228], [12.415, 14.523, 0.279], [7.358, 12.483, 12.121], [1.816, 10.213, 11.926], [11.16, 15.173, 9.5], [7.987, 12.779, 14.52], [2.957, 3.724, 9.024], [0.28, 8.459, 7.724], [11.513, 5.38, 5.427], [4.314, 9.961, 11.882], [11.188, 11.505, 3.777], [3.16, 13.547, 6.948], [6.037, 6.925, 14.336], [13.727, 4.706, 6.267], [10.274, 3.58, 6.607], [11.317, 5.456, 9.955]], "Te": [[1.583, 7.692, 1.87], [2.338, 4.359, 15.203], [9.154, 3.461, 3.007], [9.361, 15.146, 5.403], [14.237, 10.335, 8.529], [13.704, 8.639, 12.407], [1.493, 10.301, 14.517], [1.613, 7.129, 14.724], [6.383, 10.894, 15.358], [14.188, 15.139, 4.018], [15.099, 14.157, 15.157], [3.467, 1.307, 0.19], [0.486, 15.563, 10.547], [13.774, 7.724, 15.038], [3.518, 4.729, 3.044], [11.715, 3.133, 8.762], [3.991, 11.251, 5.855], [4.601, 10.743, 9.379], [9.218, 9.748, 3.257], [12.874, 1.308, 1.354], [1.474, 4.608, 7.057], [15.052, 12.19, 1.597], [11.171, 8.469, 0.246], [4.628, 0.302, 9.97], [11.457, 11.944, 13.33], [7.175, 6.947, 1.107], [7.833, 6.496, 5.389], [3.744, 6.839, 10.506], [3.717, 14.991, 3.819], [8.68, 5.322, 7.767], [8.875, 9.1, 5.954], [9.571, 8.837, 9.512], [14.572, 1.583, 5.818], [11.709, 15.532, 6.928], [12.94, 4.326, 13.788], [13.246, 7.216, 2.877], [15.162, 2.597, 0.302], [7.225, 7.915, 10.743], [8.131, 0.885, 0.952], [14.183, 11.354, 13.084], [10.616, 11.749, 6.403], [11.867, 3.944, 3.24], [4.663, 12.61, 12.155], [13.006, 1.688, 12.423], [2.045, 13.204, 13.888], [14.97, 12.766, 5.427], [6.127, 2.732, 10.213], [8.603, 14.941, 8.971], [4.272, 13.189, 1.734], [13.665, 5.43, 11.404], [15.419, 14.244, 7.906], [11.911, 9.347, 7.141], [11.586, 11.214, 0.499], [14.074, 9.746, 3.935], [5.407, 8.331, 4.184], [1.193, 7.679, 11.33], [6.29, 4.359, 13.893], [10.307, 13.871, 3.133], [1.283, 1.08, 1.979], [6.514, 14.95, 14.843], [5.672, 14.16, 7.635], [9.23, 5.092, 0.616], [7.717, 15.058, 11.653], [3.864, 9.225, 1.976], [5.715, 3.119, 2.514], [0.798, 9.037, 5.208], [9.676, 2.123, 14.599], [15.02, 5.478, 4.068], [2.731, 1.237, 8.178], [13.795, 14.455, 11.741], [5.373, 4.11, 8.004], [6.621, 11.688, 2.542], [11.71, 12.672, 10.167], [6.58, 12.171, 5.625], [2.444, 0.445, 13.395], [13.81, 6.777, 7.975], [9.53, 4.448, 11.536], [1.472, 2.745, 4.876], [1.774, 12.403, 8.888], [9.992, 6.511, 13.359], [9.11, 11.612, 9.288], [1.616, 12.485, 3.375], [5.892, 1.05, 4.342], [4.161, 8.231, 8.15], [10.935, 15.278, 13.801], [3.738, 4.041, 12.839], [3.705, 6.389, 5.281], [15.13, 2.675, 10.687]]}}, "notes_on_the_results": {"why_null": "Values of youngs_modulus_gpa, bulk_modulus_gpa and shear_modulus_gpa that aren't known to be sound are left out."}, "run_times": ["melt and quench on a learned NEP in LAMMPS, and an anneal on PET-MAD-S 1.6, of which only 4 hot melts are used here, 6 runs (97 to 104 atoms): 638 to 865 s each on 4 vCPUs (Intel Xeon).", "r²SCAN+rVV10 dynamics in the DFT code, for one of a quench's four stages, 16 runs (97 to 104 atoms): 2,196 to 7,435 s each on 16 vCPUs (AMD EPYC, Intel Xeon).", "r²SCAN+rVV10 relaxation, 4 runs (97 to 104 atoms): 117 to 751 s each on 8 vCPUs (AMD EPYC, Intel Xeon).", "r²SCAN+rVV10 elastic constants in the DFT code, with the ions' moves proposed by the learned potential PET-MAD-S 1.6, 4 runs (97 to 104 atoms): 256 to 599 s each on 16 vCPUs (AMD EPYC, Intel Xeon).", "r²SCAN optical spectrum and HSE06 levels in the DFT code, 4 runs (97 to 104 atoms): 190 to 284 s each on 16 vCPUs (Intel Xeon).", "r²SCAN response to a field in the DFT code, 2 runs (97 atoms): 837 to 1,378 s each on 16 vCPUs (Intel Xeon).", "r²SCAN+rVV10 force constants in the DFT code, along moves proposed by the learned potential PET-MAD-S 1.6, 3 runs (97 to 104 atoms): 225 to 320 s each on 16 vCPUs (Intel Xeon).", "r²SCAN response to a field in the DFT code, with no result as it ran out of memory: 407 s on 16 vCPUs (Intel Xeon).", "r²SCAN response to a field in the DFT code (104 atoms): 388 s on 32 vCPUs (AMD EPYC)."]}